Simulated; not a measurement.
{"material": "Nb7B6C3", "space_group": "Cmmm (65)", "method": "Plane-wave PAW DFT in our DFT code, on a perfect, fully ordered crystal, which may really be disordered, or stable only at another pressure or temperature. The main method, r²SCAN, relaxed it at 0 K within its space group, and searched its primitive cell for a lower electronic or magnetic state. Its Fermi surface is in r²SCAN, PBEsol, LAK (the meta-GGA of Lebeda, Aschebrock and Kümmel), HSE06 and r²SCAN with spin–orbit coupling, all from that structure and any moments, with no further search. Spin–orbit coupling is left out unless it's named. The interpolated bands were cut into sheets at a row of energies, for a thermal mean at 295 K, and Chambers's formula was summed over the electrons' semiclassical orbits on them, without magnetic breakdown. Except in any section on phonons, the scattering isn't calculated. Every state is assumed to have either the same mean free path λ or the same relaxation time, whose size then cancels from the weak-field Hall coefficient. In r²SCAN, PBEsol, LAK, HSE06 and r²SCAN with spin–orbit coupling the sheets are the program's coarser ones, since the run with the usual ones failed. The Hall tensors for assumed scattering in r²SCAN, PBEsol, LAK, HSE06 and r²SCAN with spin–orbit coupling, at 295 K, and any bands' parts of them, come instead from further runs, in which our own code summed the weak-field limit of Chambers's formula over the sheets' triangles, with no orbits. Those sheets were cut at the usual accuracy, though in LAK, HSE06 and r²SCAN with spin–orbit coupling without the program's optional refinement.", "definitions": "The Hall tensor R is that of E = (R B) × J, and is negative for electrons. Its mean is a third of its trace. The Hall density is 1/|eR|, from that mean, and counts the carriers only for a single round pocket. ρλ is the resistivity times an equal path, and its mean is that of the mean conductivity. The Hall mobility is the size of the mean R over the mean resistivity, so in an anisotropic metal it mixes directions. It's left out where the anisotropy is extreme, or puts it above the mobility for every choice of axes. The ballistic conductance is per area of the named plane. x lies along a, y in the plane of a and b, and z at right angles to both.", "tests": "Our tests, as shares of a Hall tensor's largest component (or of 0.5e-10 m³/C, if that is more), for assumed scattering: in the main method, finer meshes and sheets moved about 4,000 metals' tensors at 0 K by a median 0.3%, about one in 100 by over 10%, and the worst by 56%. Our own sum over the triangles stands in for the orbits where the usual sheets failed, where ρλ differs over tenfold between directions, or where the tensors at 0 and 295 K lie very far apart. In PBEsol, VASP with BoltzTraP2 repeated 131 cells of up to 8 atoms within a median 2.5% for equal paths and 5% for equal times, though a tenth were over about 20% off, and the worst 73%. The finer settings moved the mean transverse magnetoresistance at 100 T nm by a median 0.3% of itself and up to 20%, where it's over 0.001%. HSE06's k-mesh is twice as coarse as the others', and neither it nor the phonons' meshes were tested.", "lab_check": "Our Hall coefficients missed their lab check, which was fixed beforehand for equal paths. In 15 nonmagnetic compounds at room temperature, two of them silicides and none an aluminide, the main method's differed from the measured ones by a median 59%, with one sign wrong, and 5 of 14 elements' signs were wrong too. For equal times the compounds' differed by 57%, with no sign wrong. With the phonons' own scattering they differed by 39%, with no sign wrong, in the 14 that gave a value. Most of the measurements are of films or were read off figures, and three doubtful ones were left out. Other studies of three of our worst misses, which we looked for only afterwards, differ from those used by up to tenfold and lie nearer to ours, so these figures may overstate our errors up to twofold.", "doubts": ["Some of these results are doubtful; see the notes after them."], "with_the_phonons'_scattering": "Its phonons weren't calculated, so its stability is unchecked too.", "Hall_coefficient_at_295_K_for_assumed_scattering_1e-10_m3_C": {"r²SCAN": {"equal_mean_free_paths": {"field along a": -4.63, "field along b": -7.54, "field along c": -2.91, "mean": -5.03}, "equal_relaxation_times": {"field along a": -9.5, "field along b": -9.05, "field along c": -5.46, "mean": -8.01}}, "PBEsol": {"equal_mean_free_paths": {"field along a": -4.31, "field along b": -5.21, "field along c": -3.49, "mean": -4.34}, "equal_relaxation_times": {"field along a": -9.06, "field along b": -8.22, "field along c": -5.63, "mean": -7.64}}, "LAK": {"equal_mean_free_paths": {"field along a": -5.25, "field along b": -9.45, "field along c": -3.13, "mean": -5.94}, "equal_relaxation_times": {"field along a": -9.52, "field along b": -9.29, "field along c": -5.23, "mean": -8.01}}, "HSE06": {"equal_mean_free_paths": {"field along a": -6.6, "field along b": -9.76, "field along c": -4.15, "mean": -6.83}, "equal_relaxation_times": {"field along a": -10.6, "field along b": -9.17, "field along c": -5.67, "mean": -8.48}}, "r²SCAN with spin–orbit coupling": {"equal_mean_free_paths": {"field along a": -4.77, "field along b": -7.92, "field along c": -2.38, "mean": -5.03}, "equal_relaxation_times": {"field along a": -9.72, "field along b": -9.38, "field along c": -5.24, "mean": -8.12}}}, "its_mean_for_equal_paths": {"sign": "All 5 methods with a value have it negative, though they share that assumption.", "range_across_methods_1e-10_m3_C": 2.49, "as_percent_of_their_mean_size": 46.0}, "from_that_mean": {"r²SCAN": {"sign": "as of electrons", "Hall_density_1e22_per_cm3": 1.24, "Hall_density_per_atom": 0.131, "Hall_mobility_for_each_nm_of_path_cm2_V_s": 2.03}, "PBEsol": {"sign": "as of electrons", "Hall_density_1e22_per_cm3": 1.44, "Hall_density_per_atom": 0.152, "Hall_mobility_for_each_nm_of_path_cm2_V_s": 1.86}, "LAK": {"sign": "as of electrons", "Hall_density_1e22_per_cm3": 1.05, "Hall_density_per_atom": 0.111, "Hall_mobility_for_each_nm_of_path_cm2_V_s": 2.36}, "HSE06": {"sign": "as of electrons", "Hall_density_1e22_per_cm3": 0.913, "Hall_density_per_atom": 0.0963, "Hall_mobility_for_each_nm_of_path_cm2_V_s": 2.66}, "r²SCAN with spin–orbit coupling": {"sign": "as of electrons", "Hall_density_1e22_per_cm3": 1.24, "Hall_density_per_atom": 0.131, "Hall_mobility_for_each_nm_of_path_cm2_V_s": 1.99}}, "by_band_in_r²SCAN_for_equal_paths": {"about": "The bands near the Fermi level, upwards in energy, but for those with next to no part. Two that a screw axis sticks together on a face of the zone count as one.", "bands": [{"percent_of_the_conductivity": 0.1, "part_of_the_mean_Hall_coefficient_1e-10_m3_C": 0.019}, {"percent_of_the_conductivity": 5.5, "part_of_the_mean_Hall_coefficient_1e-10_m3_C": 2.24}, {"percent_of_the_conductivity": 31.9, "part_of_the_mean_Hall_coefficient_1e-10_m3_C": 0.373}, {"percent_of_the_conductivity": 34.3, "part_of_the_mean_Hall_coefficient_1e-10_m3_C": -0.728}, {"percent_of_the_conductivity": 25.3, "part_of_the_mean_Hall_coefficient_1e-10_m3_C": -5.17}, {"percent_of_the_conductivity": 3.1, "part_of_the_mean_Hall_coefficient_1e-10_m3_C": -1.76}]}, "magnetoresistance": {"about": "The rise of the resistivity in a field, in % and to no finer than 0.001, for equal paths. It depends only on the field times the path. A mean is over fields and currents along x, y and z. These values have no lab check.", "transverse_mean": {"r²SCAN": {"100 T nm": 5.8, "1000 T nm": 120.0}, "PBEsol": {"100 T nm": 5.5, "1000 T nm": 110.0}, "LAK": {"100 T nm": 6.0, "1000 T nm": 120.0}, "HSE06": {"100 T nm": 5.8, "1000 T nm": 120.0}, "r²SCAN with spin–orbit coupling": {"100 T nm": 5.4, "1000 T nm": 110.0}}, "longitudinal_mean": {"r²SCAN": {"100 T nm": 2.7, "1000 T nm": 29.0}, "PBEsol": {"100 T nm": 2.5, "1000 T nm": 27.0}, "LAK": {"100 T nm": 2.9, "1000 T nm": 32.0}, "HSE06": {"100 T nm": 2.8, "1000 T nm": 31.0}, "r²SCAN with spin–orbit coupling": {"100 T nm": 2.5, "1000 T nm": 29.0}}, "in_r²SCAN_at_100_T_nm": {"field along x": {"current along x": 1.7, "current along y": 7.8, "current along z": 4.1}, "field along y": {"current along x": 5.0, "current along y": 4.0, "current along z": 6.8}, "field along z": {"current along x": 2.9, "current along y": 8.0, "current along z": 2.4}}}, "Fermi_surface": {"r²SCAN": {"rho_lambda_1e-16_ohm_m2": {"along a": 19.3, "along b": 49.6, "along c": 20.3, "mean": 24.8}, "mean_speed_1e5_m_s": 5.24, "ballistic_conductance_1e15_S_m2": {"(001)": 0.341, "(100)": 0.355, "(010)": 0.174, "(110)": 0.353, "(101)": 0.343, "(011)": 0.341, "(111)": 0.342}}, "PBEsol": {"rho_lambda_1e-16_ohm_m2": {"along a": 18.0, "along b": 46.9, "along c": 19.2, "mean": 23.3}, "mean_speed_1e5_m_s": 4.92, "ballistic_conductance_1e15_S_m2": {"(001)": 0.361, "(100)": 0.377, "(010)": 0.181, "(110)": 0.376, "(101)": 0.366, "(011)": 0.36, "(111)": 0.365}}, "LAK": {"rho_lambda_1e-16_ohm_m2": {"along a": 19.8, "along b": 50.1, "along c": 20.6, "mean": 25.2}, "mean_speed_1e5_m_s": 5.38, "ballistic_conductance_1e15_S_m2": {"(001)": 0.337, "(100)": 0.348, "(010)": 0.172, "(110)": 0.347, "(101)": 0.335, "(011)": 0.336, "(111)": 0.334}}, "HSE06": {"rho_lambda_1e-16_ohm_m2": {"along a": 19.7, "along b": 51.2, "along c": 21.5, "mean": 25.7}, "mean_speed_1e5_m_s": 6.1, "ballistic_conductance_1e15_S_m2": {"(001)": 0.325, "(100)": 0.346, "(010)": 0.169, "(110)": 0.345, "(101)": 0.33, "(011)": 0.325, "(111)": 0.329}}, "r²SCAN with spin–orbit coupling": {"rho_lambda_1e-16_ohm_m2": {"along a": 19.6, "along b": 50.9, "along c": 20.6, "mean": 25.2}, "mean_speed_1e5_m_s": 5.17, "ballistic_conductance_1e15_S_m2": {"(001)": 0.336, "(100)": 0.349, "(010)": 0.17, "(110)": 0.348, "(101)": 0.337, "(011)": 0.335, "(111)": 0.336}}}, "at_0_K": {"Hall_coefficient_1e-10_m3_C": {"r²SCAN": {"equal_mean_free_paths": {"field along a": -8.0, "field along b": -8.38, "field along c": -5.19, "mean": -7.19}, "equal_relaxation_times": {"field along a": -12.6, "field along b": -9.18, "field along c": -6.56, "mean": -9.44}}}, "largest_change_of_a_component_with_finer_meshes_and_sheets_in_r²SCAN": {"equal_mean_free_paths": {"1e-10_m3_C": 0.036, "percent_of_the_largest_component": 0.4}, "equal_relaxation_times": {"1e-10_m3_C": 0.068, "percent_of_the_largest_component": 0.5}}}, "copper_calculated_likewise": {"Hall_coefficient_at_295_K_1e-10_m3_C": {"with_the_phonons'_scattering": {"r²SCAN": -0.399, "PBEsol": -0.389, "RPBE": -0.477}, "equal_mean_free_paths": {"r²SCAN": -0.357, "PBEsol": -0.358, "LAK": -0.35, "HSE06": -0.375}, "equal_relaxation_times": {"r²SCAN": -0.452, "PBEsol": -0.453, "LAK": -0.444, "HSE06": -0.472}}, "transverse_magnetoresistance_at_100_T_nm_percent": {"r²SCAN": 0.027, "PBEsol": 0.027, "LAK": 0.027, "HSE06": 0.028}}, "structure_in_r²SCAN": {"conventional_cell": {"lengths_A": [3.1354, 33.1579, 3.2466], "angles_deg": [90.0, 90.0, 90.0]}, "primitive_vectors_A": [[1.5677, -16.579, 0.0], [1.5677, 16.579, 0.0], [0.0, 0.0, 3.2466]], "fractional_sites": [["Nb", 0.0, 0.0, 0.0], ["Nb", 0.8694, 0.1306, 0.0], ["Nb", 0.1306, 0.8694, 0.0], ["Nb", 0.7095, 0.2905, 0.0], ["Nb", 0.2905, 0.7095, 0.0], ["Nb", 0.5676, 0.4324, 0.5], ["Nb", 0.4324, 0.5676, 0.5], ["B", 0.8183, 0.1817, 0.5], ["B", 0.1817, 0.8183, 0.5], ["B", 0.7635, 0.2365, 0.5], ["B", 0.2365, 0.7635, 0.5], ["B", 0.6523, 0.3477, 0.5], ["B", 0.3477, 0.6523, 0.5], ["C", 0.5, 0.5, 0.5], ["C", 0.934, 0.066, 0.0], ["C", 0.066, 0.934, 0.0]]}, "notes_on_the_results": {"doubts": ["In HSE06 the program warned of a possible lower state, with a gap or unpaired spins, though true metals can get that warning too. None was searched for.", "In r²SCAN its ρλ differs 2.6-fold between directions, so a polycrystal's Hall coefficient can lie far from this mean."]}, "run_times": ["r²SCAN relaxation of the crystal, with a search for lower electronic states, in our DFT code (16 atoms): 571 s on 32 vCPUs (AMD EPYC).", "r²SCAN Fermi sheets at 295 K, with their orbits in a magnetic field, in our DFT code, in which at least one calculation stopped for want of memory: 271 s on 16 vCPUs (Intel Xeon).", "r²SCAN Fermi sheets at 295 K, with their orbits in a magnetic field, in our DFT code (16 atoms): 118 s on 16 vCPUs (AMD EPYC).", "r²SCAN Fermi sheets at 0 K, with their orbits in a magnetic field, in our DFT code, 2 runs (16 atoms): 84 to 168 s each on 16 vCPUs (AMD EPYC, AMD EPYC 9R45).", "PBEsol Fermi sheets at 295 K, with their orbits in a magnetic field, in our DFT code, in which at least one calculation stopped for want of memory: 163 s on 16 vCPUs (AMD EPYC).", "PBEsol Fermi sheets at 295 K, with their orbits in a magnetic field, in our DFT code (16 atoms): 105 s on 16 vCPUs (AMD EPYC).", "LAK Fermi sheets at 295 K, with their orbits in a magnetic field, in our DFT code, in which at least one calculation stopped for want of memory: 388 s on 16 vCPUs (Intel Xeon).", "LAK Fermi sheets at 295 K, with their orbits in a magnetic field, in our DFT code (16 atoms): 291 s on 16 vCPUs (AMD EPYC 9755).", "HSE06 Fermi sheets at 295 K, with their orbits in a magnetic field, in our DFT code, in which at least one calculation stopped for want of memory: 932 s on 16 vCPUs (AMD EPYC).", "HSE06 Fermi sheets at 295 K, with their orbits in a magnetic field, in our DFT code (16 atoms): 450 s on 16 vCPUs (AMD EPYC 9755).", "r²SCAN with spin–orbit coupling Fermi sheets at 295 K, with their orbits in a magnetic field, in our DFT code, in which at least one calculation stopped for want of memory, 2 runs: 359 to 668 s each on 16 vCPUs (AMD EPYC 9755, Intel Xeon).", "r²SCAN with spin–orbit coupling Fermi sheets at 295 K, with their orbits in a magnetic field, in our DFT code (16 atoms): 172 s on 32 vCPUs (AMD EPYC).", "r²SCAN Fermi sheets at 295 K, for the sum over their triangles, in our DFT code (16 atoms): 3,092 s on 16 vCPUs (Intel Xeon).", "PBEsol Fermi sheets at 295 K, for the sum over their triangles, in our DFT code, 2 runs (16 atoms): 159 to 772 s each on 16 vCPUs (AMD EPYC, Intel Xeon).", "LAK Fermi sheets at 295 K, for the sum over their triangles, in our DFT code (16 atoms): 225 s on 16 vCPUs (Intel Xeon).", "HSE06 Fermi sheets at 295 K, for the sum over their triangles, in our DFT code (16 atoms): 1,555 s on 16 vCPUs (Intel Xeon).", "r²SCAN with spin–orbit coupling Fermi sheets at 295 K, for the sum over their triangles, in our DFT code, in which at least one calculation stopped for want of memory: 635 s on 16 vCPUs (Intel Xeon).", "r²SCAN with spin–orbit coupling Fermi sheets at 295 K, for the sum over their triangles, in our DFT code (16 atoms): 272 s on 32 vCPUs (AMD EPYC)."]}